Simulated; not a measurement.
{"formula": "K6Cu2O5", "space_group": "C2/m", "property": "Bader charges", "method": {"name": "r²SCAN+U (U = 3 eV on Cu), with Bader's analysis of the density", "program": "our DFT code", "known_error": "In our tests on over 100 crystals, our DFT code's and VASP's mean charges of an element differed by 0.01 e in the median, and by about 0.3 e at most, in perchlorates, where our DFT code's match a calculation with all the electrons."}, "notes": ["A Bader charge is not an oxidation state: in a salt it's usually smaller, and in an alloy it also counts how the atoms share the space.", "Our own script averages the atoms' charges, and gives any maximum of the density on a bond between two like atoms of a non-metal or metalloid to those atoms.", "The remaining notes are on the crystal's structure and ground state.", "In our tests on ten oxides and oxychlorides of divalent Cu, the gap in r²SCAN with a U missed measured ones by 0.4 eV on average, and was from 1.0 too narrow to 0.4 too wide.", "r²SCAN+U can choose the wrong magnetic order, or give one to a crystal that really has none."], "caution": "The crystal's structure or ground state is in some doubt; see the notes after the results.", "values": {"mean_charges_e": {"K": 0.8, "Cu": 0.87, "O": -1.31}, "mean_basin_volumes_Å3": {"K": 20.8, "Cu": 16.7, "O": 18.5}}, "structure": {"cell": {"a": 6.741, "b": 11.302, "c": 6.585, "beta": 87.12}, "sites": [["K", "4g", 0, 0.2386, 0], ["K", "4h", 0, 0.2127, 0.5], ["K", "4i", 0.3458, 0, 0.6794], ["Cu", "4i", 0.2058, 0, 0.183], ["O", "2a", 0, 0, 0], ["O", "8j", 0.1784, 0.3668, 0.7112]], "relaxed_in": "r²SCAN+U (U = 3 eV on Cu)", "starting_structure": "a calculated one, made by putting other elements into a structure from the Materials Project or the Crystallography Open Database and relaxing it with the learned potential PET-OMat"}, "ground_state": {"method": "r²SCAN+U", "program": "our DFT code", "energy_above_hull_meV_per_atom": 40, "magnetic_order": "antiferromagnetic"}, "notes_on_the_results": {"notes": ["The remaining notes are on the crystal's structure and ground state.", "Against the structure on which the magnetic orders were first compared, the lowest one's relaxation strains the crystal by up to 1.2% and shifts atoms by up to 0.14 Å."]}, "run_times": {"this_property": ["Our DFT code, r²SCAN+U single point with Bader charges (13 atoms, 192 k-points, spin-polarised): 61 s on 16 vCPUs (Intel Xeon)."]}}